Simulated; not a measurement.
{"material": "amorphous TiO₂", "defect": "Zn in place of Ti", "method": "These results are calculated by density functional theory, in the hybrid HSE06 unless a key names another functional. The film is modelled by 6 periodic cells, with no surface, which were chosen from 8 for a low energy and a wide gap. First the learned potential PET-MAD-S 1.6 quenched them from the melt at about 50 K/ps, with springs to keep hot anions from pairing. r²SCAN then aged each by keeping whichever of over 100 local disturbances lowered it, and r²SCAN+rVV10 relaxed it to zero stress. Plain r²SCAN then relaxed its atoms once more. Each site is a random Ti atom of a cell. The film only relaxes about the defect, and isn't melted or annealed with it, so an impurity that was there during growth may be bonded otherwise. Our plane-wave PAW DFT code relaxed each charge at fixed volume and spin, first in r²SCAN (500 eV) from distorted starts and from the neighbouring charges' structures, and then in HSE06 (450 eV) from the best of those, at Γ. Spin–orbit coupling and zero-point motion are left out. Charged cells have Kumagai and Oba's correction, and vertical levels that of Gake et al., both in our own code, with the film's dielectric constants from perturbation theory in r²SCAN, at Γ in one to three of its cells.", "known_error": "In our tests, mostly on vacancies, H and main-group guests in oxides and nitrides, a site's thermodynamic level in HSE06 moved by 0.05 eV in VASP at the same structures (root mean square), by 0.2 in a cell four times as large, and by 0.2 with 60% more starts, which moved a mean of six sites by 0.1. Most hardly moved, and a few by 1 eV or more. Those starts moved HSE06's vertical levels by 0.4 eV, and formation energies in both HSE06 and r²SCAN by 0.2, apart from two sites in Si₃N₄. Where we compared them, HSE06's gaps of such cells lay from about 1.5 eV under measured ones (SiO₂ and AlN) to about 1 over (Nb₂O₅), so whether a level near an edge is in a real film's gap isn't settled.", "check_against_measurements": "In HSE06, eleven vertical levels in amorphous oxides were 0.9 eV from measured absorption, photoemission and detrapping energies (root mean square), which misses our bar of 0.6, though an absorption also has the attraction that these leave out. The error in a change was 1.2 eV, against 2.1 for predicting none. HSE06's thermodynamic levels in two silicate glasses failed against redox potentials in melts: under 80% of pairs were in order, and changes were worse than predicting none. A melt compensates each charge and these cells don't, and the errors follow the defect's charge, by about 1 eV for each unit.", "definitions": "A level is the Fermi level at which two relaxed charges are equal in energy, whatever barrier lies between them. A vertical level keeps the atoms of its first charge, and has no attraction between electron and hole. Each method's edges are its own highest filled and lowest empty levels of the same cell with nothing added. They can be tail states, and they and the film's own traps can lie on the miscoordinated atoms that a fast quench leaves. U is the level at which a charge gains an electron less that at which it loses one. It is given only at sites where every carrier is on or beside the defect, and the spin on the Zn changes in both steps with no bond between anions made or broken, so its mean needn't be the difference of the mean levels. A carrier counts as spread if under about half of it lies in a sphere of 15 atoms' volume. So small a cell can't hold a shallow, hydrogen-like state. A state with no unpaired electron is spin-restricted. Each method has its own state of each charge, which is the lowest that it found, except that one with a spread carrier has to be 0.7 eV lower to count, and one with a carrier trapped elsewhere 0.5 eV. Charges that weren't tried can be lower, as the film itself can trap further carriers. A bond is any contact within 0.45 Å of the covalent radii's sum that no third atom bridges at over 80°. Formation energies have the Fermi level at the method's own valence edge, and exchange atoms with hcp Zn and ω-Ti. They leave out what the glass itself gained, where undoing the defect shows a gain. If the Zn held all the change, its formal valence would be the charge plus 4. An atom's spin or share is that in its Voronoi cell.", "charges_tried": ["0", "−1", "−2"], "site": "4 of 6", "place_angstrom": [8.95, 6.79, 8.0], "bonds_of_the_Ti_that_was_there_in_r2scan": "O at 1.85, O at 1.88, O at 1.90, O at 1.98, O at 2.00, O at 2.24 Å", "the_host_cells_atoms_by_number_of_bonds_in_r2scan": {"O": {"2": 16, "3": 46, "4": 10}, "Ti": {"4": 2, "5": 7, "6": 22, "7": 5}}, "structure_before_relaxing_made_from_the_r2scan_host": {"lattice_angstrom": [[10.589, 0.21, 0.247], [0.209, 10.843, 0.093], [0.248, 0.098, 10.787]], "positions_angstrom": {"O1": [4.36, 4.48, 0.69], "O2": [4.4, 3.55, 3.91], "O3": [6.6, 5.68, 9.8], "O4": [8.26, 1.69, 6.59], "O5": [0.23, 1.23, 9.55], "O6": [7.53, 3.65, 0.26], "O7": [5.27, 7.75, 9.95], "O8": [6.3, 8.4, 4.4], "O9": [2.71, 1.0, 9.96], "O10": [9.65, 1.86, 1.42], "O11": [5.15, 6.38, 3.42], "O12": [9.17, 4.1, 5.79], "O13": [9.73, 1.47, 4.36], "O14": [2.16, 7.64, 7.29], "O15": [6.7, 1.44, 4.33], "O16": [5.92, 8.26, 1.43], "O17": [1.65, 4.91, 0.65], "O18": [1.21, 3.0, 5.16], "O19": [9.97, 8.36, 7.82], "O20": [5.02, 11.01, 8.32], "O21": [1.53, 2.36, 2.55], "O22": [9.52, 4.67, 0.93], "O23": [6.15, 6.33, 6.13], "O24": [5.36, 10.74, 5.59], "O25": [3.48, 8.51, 4.7], "O26": [8.58, 3.46, 3.26], "O27": [1.55, 10.95, 1.4], "O28": [8.72, 2.81, 9.04], "O29": [8.7, 8.13, 2.75], "O30": [2.65, 4.91, 3.05], "O31": [4.94, 8.17, 7.07], "O32": [1.84, 6.01, 9.26], "O33": [10.25, 10.26, 3.14], "O34": [4.23, 5.68, 8.46], "O35": [10.91, 2.48, 7.53], "O36": [5.1, 2.55, 6.89], "O37": [10.17, 9.68, 0.49], "O38": [9.34, 7.13, 9.93], "O39": [0.26, 6.91, 0.8], "O40": [6.67, 3.71, 5.25], "O41": [6.74, 1.2, 0.63], "O42": [2.88, 9.31, 10.65], "O43": [2.73, 1.71, 7.47], "O44": [11.11, 8.79, 5.41], "O45": [5.82, 2.89, 9.52], "O46": [7.45, 5.16, 7.65], "O47": [3.3, 1.69, 4.91], "O48": [8.9, 10.67, 8.82], "O49": [8.42, 9.99, 5.31], "O50": [7.3, 6.3, 1.31], "O51": [4.2, 1.84, 1.37], "O52": [4.95, 10.31, 0.23], "O53": [2.67, 10.22, 6.71], "O54": [0.58, 3.67, 9.79], "O55": [10.02, 5.3, 8.28], "O56": [1.89, 4.13, 7.5], "O57": [6.98, 10.3, 2.7], "O58": [10.8, 6.26, 3.55], "O59": [3.26, 3.32, 9.47], "O60": [7.68, 5.84, 3.73], "O61": [0.97, 5.72, 5.89], "O62": [1.43, 8.18, 2.59], "O63": [10.82, 11.07, 6.74], "O64": [1.62, 10.93, 4.31], "O65": [6.15, 3.85, 2.23], "O66": [8.93, 6.74, 6.02], "O67": [0.88, 9.55, 8.85], "O68": [3.35, 6.85, 1.35], "O69": [7.35, 7.69, 8.48], "O70": [3.64, 5.91, 5.79], "O71": [7.95, 9.17, 10.67], "O72": [3.68, 9.83, 2.31], "Ti73": [6.67, 10.25, 0.93], "Ti74": [4.72, 7.19, 5.14], "Ti75": [4.5, 4.93, 2.55], "Ti76": [3.33, 4.97, 10.17], "Ti77": [9.33, 1.34, 7.91], "Ti78": [10.54, 7.0, 5.12], "Ti79": [0.19, 1.1, 2.45], "Ti80": [3.29, 0.39, 0.86], "Ti81": [7.06, 7.41, 10.6], "Ti82": [7.59, 5.26, 5.56], "Ti83": [10.26, 8.7, 2.05], "Ti84": [9.67, 3.01, 10.75], "Ti85": [5.87, 6.61, 8.03], "Ti86": [2.47, 3.14, 3.86], "Ti87": [4.48, 9.92, 6.96], "Ti88": [1.69, 1.22, 5.97], "Ti89": [2.62, 5.83, 7.33], "Ti90": [1.63, 6.22, 1.99], "Ti91": [8.24, 2.57, 4.84], "Ti92": [4.11, 8.37, 0.59], "Ti93": [1.15, 9.03, 7.07], "Ti94": [7.24, 4.03, 9.18], "Ti95": [2.43, 9.41, 3.56], "Ti96": [5.74, 2.72, 0.76], "Ti97": [1.48, 10.5, 10.35], "Ti98": [6.82, 10.24, 4.49], "Ti99": [10.8, 4.31, 6.84], "Ti100": [9.6, 9.2, 9.55], "Ti101": [10.9, 5.87, 10.48], "Ti102": [1.59, 2.42, 8.87], "Ti103": [5.2, 2.29, 5.07], "Ti104": [4.44, 1.93, 8.4], "Ti105": [7.01, 7.44, 2.92], "Ti106": [10.11, 10.49, 5.02], "Ti107": [7.96, 4.62, 2.05], "Zn108": [8.95, 6.79, 8.0]}}, "gap_in_hse06_ev": 4.23, "gap_in_r2scan_ev": 2.96, "levels": [{"charges": "0/−1", "above_valence_edge_in_hse06_ev": 2.91, "below_conduction_edge_in_hse06_ev": 1.32, "above_valence_edge_in_r2scan_ev": 1.78, "notes_on_hse06": ["Here the spin changes on the atoms beside the Zn, and hardly on the Zn itself."]}, {"charges": "−1/−2", "above_valence_edge_in_hse06_ev": 1.23, "below_conduction_edge_in_hse06_ev": 3.01, "above_valence_edge_in_r2scan_ev": 0.6, "notes_on_hse06": ["Here the spin changes on the atoms beside the Zn, and hardly on the Zn itself."]}, {"charges": "0/−2", "above_valence_edge_in_hse06_ev": 2.07, "below_conduction_edge_in_hse06_ev": 2.16, "above_valence_edge_in_r2scan_ev": 1.19}], "vertical_levels": [{"from_charge": "−1", "to_charge": "−2", "above_valence_edge_in_hse06_ev": 2.85, "below_conduction_edge_in_hse06_ev": 1.38}, {"from_charge": "−2", "to_charge": "−1", "above_valence_edge_in_hse06_ev": 0.19, "below_conduction_edge_in_hse06_ev": 4.04}], "states_in_hse06": [{"charge": "0", "unpaired_electrons": 0, "carriers": "on or beside the defect", "lowest_of_the_charges_tried_at_fermi_levels": "below 2.07 eV", "formation_energy_in_r2scan_ev": 7.1, "bonds_of_the_added_Zn": "O at 1.90, O at 1.92, O at 1.96, O at 2.04 Å", "new_bonds_between_anions": ["O38–O55 at 1.44 Å"], "other_minima": [{"uncorrected_energy_over_this_in_hse06_ev": 0.25, "unpaired_electrons": 0}], "unpaired_electrons_tried_in_either_method": [0, 2], "starts": {"HSE06": 2, "r²SCAN": 17}, "largest_force_ev_per_angstrom": 0.038, "relaxed_positions_of_atoms_that_moved_over_0.15_angstrom": {"O1": [4.29, 4.9, 0.63], "O2": [4.54, 3.43, 3.84], "O5": [0.32, 1.51, 9.34], "O6": [7.7, 3.58, 0.21], "O7": [5.16, 7.7, 10.18], "O9": [2.7, 0.93, 10.39], "O10": [10.02, 1.91, 1.35], "O18": [1.21, 3.32, 4.58], "O19": [9.88, 8.61, 8.01], "O21": [2.01, 1.85, 2.39], "O26": [8.52, 3.34, 3.17], "O27": [1.48, 10.51, 1.63], "O28": [8.88, 3.04, 8.89], "O30": [2.8, 4.74, 2.89], "O33": [10.09, 10.31, 3.23], "O35": [11.07, 2.53, 7.14], "O38": [9.35, 7.12, 10.17], "O39": [0.35, 7.02, 0.93], "O41": [6.94, 1.07, 0.61], "O42": [2.82, 9.16, 10.6], "O43": [2.76, 1.63, 7.62], "O44": [10.91, 8.86, 5.6], "O46": [7.33, 5.0, 7.54], "O47": [3.28, 1.77, 5.05], "O48": [8.91, 10.99, 8.96], "O51": [4.4, 1.97, 1.36], "O52": [4.89, 10.35, 0.43], "O54": [0.55, 3.91, 9.64], "O55": [9.54, 6.09, 9.19], "O56": [1.78, 4.25, 7.33], "O58": [10.89, 5.92, 3.61], "O61": [0.74, 5.91, 5.99], "O62": [1.06, 8.01, 3.07], "O65": [6.19, 3.85, 2.05], "O66": [8.87, 6.81, 5.69], "O67": [0.86, 9.77, 8.91], "O68": [3.15, 7.21, 1.74], "O69": [7.16, 7.67, 8.52], "Ti75": [4.64, 4.88, 2.46], "Ti77": [9.46, 1.5, 7.89], "Ti78": [10.54, 7.09, 4.92], "Ti80": [3.21, 0.59, 1.2], "Ti84": [9.83, 3.09, 10.66], "Ti86": [2.7, 2.98, 3.64], "Ti88": [1.86, 0.97, 6.03], "Ti89": [2.56, 5.98, 7.37], "Ti92": [4.05, 8.47, 0.77], "Ti93": [0.97, 9.05, 7.19], "Ti96": [5.99, 2.54, 0.67], "Ti97": [1.6, 10.42, 10.47], "Ti99": [11.01, 4.25, 6.2], "Ti100": [9.5, 9.47, 9.61], "Ti101": [10.93, 5.97, 10.61], "Ti102": [1.55, 2.73, 8.57], "Ti103": [5.32, 2.37, 5.14], "Zn108": [8.8, 7.11, 7.59]}}, {"charge": "−1", "unpaired_electrons": 1, "carriers": "on or beside the defect", "formation_energy_in_r2scan_ev": 8.88, "correction_included_in_hse06_ev": 0.1, "bonds_of_the_added_Zn": "O at 1.95, O at 1.98, O at 1.98, O at 2.05, O at 2.12 Å", "atoms_with_most_spin": [{"atom": "O55", "spin": 0.86, "from_the_added_atom_angstrom": 2.0, "bonds": "Zn at 1.98, Ti at 2.01 Å"}], "unpaired_electrons_tried_in_either_method": [1], "starts": {"HSE06": 4, "r²SCAN": 11}, "largest_force_ev_per_angstrom": 0.027, "relaxed_positions_of_atoms_that_moved_over_0.15_angstrom": {"O5": [0.35, 1.37, 9.62], "O7": [5.18, 7.66, 10.1], "O19": [9.98, 8.56, 7.81], "O38": [9.7, 7.1, 9.9], "O39": [0.28, 6.94, 0.96], "O46": [7.09, 4.81, 7.52], "O54": [0.41, 3.85, 9.66], "O55": [9.56, 4.98, 8.03], "O61": [0.84, 5.8, 6.04], "O66": [8.86, 6.73, 5.87], "O68": [3.33, 6.95, 1.56], "O69": [7.25, 7.57, 8.54], "Ti85": [5.92, 6.47, 7.98], "Ti99": [10.82, 4.25, 6.65], "Ti101": [10.91, 5.96, 10.65], "Ti102": [1.54, 2.59, 8.81]}}, {"charge": "−2", "unpaired_electrons": 0, "lowest_of_the_charges_tried_at_fermi_levels": "above 2.07 eV", "formation_energy_in_r2scan_ev": 9.48, "correction_included_in_hse06_ev": 0.28, "bonds_of_the_added_Zn": "O at 1.94, O at 1.97, O at 1.99, O at 2.07, O at 2.14 Å", "unpaired_electrons_tried_in_either_method": [0, 2], "starts": {"HSE06": 2, "r²SCAN": 11}, "largest_force_ev_per_angstrom": 0.018, "relaxed_positions_of_atoms_that_moved_over_0.15_angstrom": {"O7": [5.19, 7.66, 10.1], "O19": [9.99, 8.55, 7.79], "O24": [5.36, 10.55, 5.59], "O26": [8.48, 3.37, 3.19], "O38": [9.68, 7.17, 9.94], "O46": [7.06, 4.8, 7.5], "O55": [9.71, 5.06, 8.15], "O61": [0.89, 5.76, 6.03], "O66": [8.9, 6.71, 5.87], "O68": [3.37, 6.93, 1.56], "O69": [7.26, 7.57, 8.53], "Ti85": [5.92, 6.47, 7.97]}}]}